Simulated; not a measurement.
{"property": "migration barrier, by several methods", "host": "Si3N4", "host_structure": "β-phase", "defect": "interstitial Sn", "charge": 2, "unpaired_electrons": 0, "definition": "The highest point of the lowest path that was found on which the guest can travel without end in at least one direction, counted from the defect's lowest form (a form is a relaxed local minimum), at a fixed charge and spin. As for diffusion in equilibrium, the path needn't pass through that form, though a guest that starts there has to get out of it first. The guest may take a host atom's site while that atom stays beside it (within 3.3 Å for the lowest form, unless the path has a lower one, and about 4.3 Å on the way, or 0.3 Å more in the larger cell). It leaves out the energy to form the defect, and any trapping at others. That path is r²SCAN's, for travel along [0 0 1]. A rough first look in r²SCAN tried the charges +4, +2 and 0. This one was taken as the lowest of those over part of the gap. It needn't be the stable one at a given Fermi level.", "in_every_method": "The structures are r²SCAN's, in fixed supercells on the host's r²SCAN lattice, and the other methods' values are at those. A method shares the doubts of those that it builds on. There is no zero-point, thermal or spin–orbit term, and the two functionals have no added dispersion term. The values are for supercells with no spin polarisation, and a state with opposite moments on two parts of the defect can be lower. A charged cell has a uniform background, and no correction, which would nearly cancel in a barrier.", "check_against_measurements": "Only the two functionals were set against measurements of anything like this defect. The search can miss a lower form or path, which no later method would mend, and a measured barrier can include trapping or be along a harder direction.", "methods": [{"method": "r²SCAN", "program": "dft", "how": "Plane-wave PAW DFT, on the host's r²SCAN lattice, with the supercell fixed and all atoms free. Forms were relaxed from many starts and joined by climbing-image elastic bands, in r²SCAN at 420 eV, in 126 sites with one mean-value k-point. The search then went on from its low forms and hops in 280 sites with the Γ point. In all it took 65 relaxations and 50 bands in r²SCAN. r²SCAN's barrier is from single points on the deciding structures, at 520 eV with one mean-value k-point. Those runs were made earlier, and aren't among the times below.", "known_error": "It missed 10 loosely measured barriers of interstitials, most in nitrides, by 0.43 eV on average (at worst 1.15 too low).", "barrier_eV": 0.08}, {"method": "HSE06", "program": "dft", "how": "r²SCAN's value, plus the change from r²SCAN to HSE06 in self-consistent single points, in 126 sites at 520 eV with one mean-value k-point.", "known_error": "With its own structures it did about as well as r²SCAN on those.", "barrier_eV": 0.09}, {"method": "RPA+ on r²SCAN's orbitals", "program": "dft", "how": "r²SCAN's value, plus the change from r²SCAN to exact exchange with random-phase correlation and a local short-range correction, evaluated once on r²SCAN's orbitals. That is for the whole cell of 126 sites at 500 eV, without the cores' correlation, at the one k-point (½, ½, 0).", "known_error": "It wasn't checked on this sort of defect, and was no nearer than r²SCAN to other guests' measured barriers. Another k-point moved its change by up to 0.24 eV in a test with a small gap, and by 0.03 or less in four others.", "barrier_eV": 0.08, "each_run_with_its_scf": ["23.3 minutes on 32 vCPUs, with 25 GiB", "24.5 minutes on 32 vCPUs, with 25 GiB"]}, {"method": "RPA+ on HSE06's orbitals", "program": "dft", "how": "HSE06's value, plus the change from HSE06 to exact exchange with random-phase correlation and a local short-range correction, evaluated once on HSE06's orbitals. That is for the whole cell of 126 sites at 500 eV, without the cores' correlation, at the one k-point (½, ½, 0).", "known_error": "It wasn't checked on this sort of defect, and was no nearer than r²SCAN to other guests' measured barriers. Other k-points moved its change by up to 0.05 eV in five hops in Si and Ge.", "barrier_eV": 0.08, "each_run_with_its_scf": ["27.7 minutes on 32 vCPUs, with 32 GiB", "33.5 minutes on 32 vCPUs, with 32 GiB"]}, {"method": "CCSD(T) embedded in RPA+", "program": "dft", "how": "The value in RPA+ on HSE06's orbitals, plus the change when coupled cluster with singles, doubles and perturbative triples replaces it for 84 electrons on and around 1 Sn and 9 N, in the same cell and at the same k-point. It keeps about 8 to 11 virtual natural orbitals for each occupied one, with an MP2 correction for more. The rest of the crystal stays in RPA+.", "known_error": "It wasn't checked on this sort of defect, and was no nearer than r²SCAN to other guests' measured barriers. A larger region or more virtual orbitals moved it by up to 0.03 eV in five simple closed-shell hops.", "barrier_eV": 0.09, "each_run_with_its_scf_and_rpa": ["120.7 minutes on 60 vCPUs, with 52 GiB", "117.6 minutes on 60 vCPUs, with 52 GiB"]}], "warnings_in_those_runs": {"correlation_precision": "With these settings, the correlated method runs partly below double precision."}, "structures": {"about": "r²SCAN's places in the smaller cell, in Å, of the atoms near the change, at the minimum and then at the saddle, where like atoms are paired by nearness. The saddle needn't lie beside the minimum, so the arrows needn't show a single hop, and an atom's periodic image may be nearer to the guest than the place that is shown. A star marks CCSD(T)'s region.", "unit_cell_ang": [[7.605, 0.0, 0.0], [-3.803, 6.587, 0.0], [0.0, 0.0, 2.906]], "supercell_ang": [[0.0, 0.0, 8.717], [0.0, 13.173, 0.0], [-11.408, -6.587, 0.0]], "atoms": ["Sn* 0.00 0.00 0.00 → 0.00 0.00 0.72", "N* -1.39 -2.05 0.00 → -1.37 -2.01 0.02", "N* 2.47 -0.18 0.00 → 2.43 -0.18 0.02", "N* -1.08 2.23 0.00 → -1.06 2.19 0.02", "N* 1.35 1.95 1.42 → 1.37 2.01 1.43", "N* 1.02 -2.14 1.42 → 1.06 -2.19 1.43", "N* -2.36 0.19 1.42 → -2.43 0.18 1.43", "N* 1.02 -2.14 -1.43 → 1.01 -2.15 -1.43", "N* -2.36 0.19 -1.43 → -2.37 0.20 -1.44", "N* 1.35 1.95 -1.43 → 1.36 1.95 -1.44", "Si 0.24 -2.80 0.00 → 0.24 -2.78 -0.02", "Si 2.31 1.60 0.00 → 2.29 1.60 -0.02", "Si -2.54 1.20 0.00 → -2.53 1.19 -0.02", "Si -0.24 2.74 1.47 → -0.24 2.79 1.47", "Si -2.26 -1.58 1.47 → -2.29 -1.60 1.47", "Si 2.49 -1.17 1.47 → 2.53 -1.18 1.47", "Si -2.26 -1.57 -1.47 → -2.22 -1.54 -1.46", "Si -0.24 2.74 -1.47 → -0.22 2.70 -1.46", "Si 2.49 -1.17 -1.47 → 2.45 -1.16 -1.46", "N -1.02 2.17 2.90 → -1.01 2.15 2.88", "N -1.37 -1.96 2.90 → -1.36 -1.95 2.88", "N 2.39 -0.21 2.90 → 2.37 -0.20 2.88"]}, "run_times": ["r²SCAN single point, in the DFT code, 2 runs (127 atoms): 10 to 12 s each on 16 vCPUs (AMD EPYC).", "HSE06 single point, in the DFT code, 2 runs (127 atoms): 57 to 61 s each on 16 vCPUs (AMD EPYC).", "RPA+ single point on r²SCAN's orbitals, in the DFT code, 2 runs (127 atoms): 1,399 to 1,470 s each on 32 vCPUs (AMD EPYC).", "RPA+ single point on HSE06's orbitals, in the DFT code, 2 runs (127 atoms): 1,664 to 2,012 s each on 32 vCPUs (AMD EPYC).", "CCSD(T) within RPA+ single point on HSE06's orbitals, in the DFT code, 2 runs (127 atoms): 7,057 to 7,243 s each on 60 vCPUs (Intel Xeon)."]}